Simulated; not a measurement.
{"formula": "BaH2SiP4O14", "space_group": "P-1", "property": "spin–orbit splittings at the band edges", "method": {"name": "r²SCAN with spin–orbit coupling", "program": "dft", "known_error": "In our tests on 11 semiconductors with no atom heavier than tellurium, r²SCAN's split-off energies were typically 5% under the measured ones (in Carrier and Wei, arXiv:cond-mat/0403409), while its gaps are usually too narrow, and its spin splittings have had only one test against measurement (Sakano et al., arXiv:1205.3005)."}, "notes": ["The bands, and so the gap, were made self-consistent with spin–orbit coupling, with no atom moved.", "The crystal has an inversion, which with time reversal keeps every level twofold, so no band's spins are split.", "The remaining notes are on the crystal's structure and ground state.", "The gap in r²SCAN is typically 20 to 30% too narrow, by our tests."], "values": {"r²SCAN_gap_without_the_coupling_eV": 6.67, "r²SCAN_gap_with_the_coupling_eV": 6.67, "valence_top_at": "Γ", "conduction_bottom_at": "Γ", "valence_spin_splitting_meV": 0, "valence_spin_splitting_coefficient_α_eV_Å": 0, "conduction_spin_splitting_meV": 0, "conduction_spin_splitting_coefficient_α_eV_Å": 0}, "structure": {"cell": {"a": 4.614, "b": 6.613, "c": 9.024, "alpha": 75.14, "beta": 85.55, "gamma": 75.82}, "sites": [["Ba", "1a", 0, 0, 0], ["H", "2i", 0.4582, 0.4583, 0.1693], ["Si", "1b", 0, 0, 0.5], ["P", "2i", 0.0954, 0.5614, 0.7376], ["P", "2i", 0.4138, 0.1687, 0.6651], ["O", "2i", 0.0736, 0.2285, 0.3642], ["O", "2i", 0.1137, 0.5613, 0.1658], ["O", "2i", 0.1491, 0.0743, 0.6483], ["O", "2i", 0.2884, 0.4258, 0.6267], ["O", "2i", 0.3206, 0.6118, 0.8349], ["O", "2i", 0.3542, 0.8524, 0.4616], ["O", "2i", 0.4871, 0.9093, 0.172]], "relaxed_in": "r²SCAN", "starting_structure": "a measured one from the Crystallography Open Database"}, "ground_state": {"method": "r²SCAN", "program": "dft", "energy_above_hull_meV_per_atom": 0, "magnetic_order": "none"}, "notes_on_the_results": {"notes": ["Without the coupling, neither edge is a threefold level that lies clear of the other bands, so no split-off energy is given."]}, "run_times": {"this_property": ["r²SCAN+SOC single point with band energies (22 atoms, 40 k-points, with a search for the band edges over many further k-points): 19 s on 16 vCPUs (AMD EPYC)."]}}